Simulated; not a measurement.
{"material": "VCoSi on GaN(10-10)", "family": "contacts to nitride semiconductors", "design": {"semiconductor": "GaN", "face": "(10-10)", "contact": "VCoSi"}, "name": "VCoSi on GaN(10-10)", "semiconductor": "GaN", "semiconductor_face": "(10-10)", "contact": "VCoSi", "contact_structure": "relaxed from COD 8102916", "contact_space_group": "Pnma", "spin": "none, so any magnetic order is left out", "terminating_element": null, "segregated_element": null, "method": "Periodic cells of alternating semiconductor and contact, each with two interfaces and its own orientation of the contact, which takes the strain. The learned potential PET-MAD chose each cell's endings and arrangement. Our DFT code then relaxed all but the semiconductor's middle in r²SCAN (PAW, 480 eV). A barrier joins r²SCAN's Fermi level to the bulk's HSE06 band edges through the electrostatic potential in that middle, with spin–orbit coupling in the valence edge. It and the interface energy are means of the cell's two interfaces. The interface energy is against the bulk semiconductor and the strained contact, whose strain energy is the learned potential's, at the chemical potentials given, which are in the middle of any range that is left free, and against the pure element for any added atoms. That with no reservoir has each cell at the potentials that favour it least, of those that the two crystals allow. A relaxation has settled once its forces are under 0.12 eV/Å and the next step promises under 0.03 eV, or once they are under 0.35 eV/Å and two steps have gained under 0.03 eV.", "check_against_measurements": {"summary": "This method failed its comparison with measurements on such contacts. Against published electron barriers of 13 contacts on GaN and AlN, it was 1.16 eV off (root mean square), though studies of n-type and p-type layers differ by more than that among themselves. Within one study, the difference between two contacts was 1.00 eV off, which is worse than the 0.42 eV of predicting none. AlGaN₂, BN, most compounds and interface energies are unchecked. That comparison came before the search was made to favour stoichiometric faces, and a rerun of most of its cases was still worse than predicting none. The calculated gaps of GaN and AlN are 3.15 and 5.61 eV, against a measured 3.43 (Liu et al., MRS Proceedings) and 6.02 (Physical Review B 82, 075208, 2010). So these values are this method's, and aren't known to be a real contact's.", "properties": {}}, "notes": ["every interface is clean and at 0 K; the search lets the outer 3 to 4 Å of each crystal mix, which for a reactive metal can take up most or all of the contact, as that may be only 11 Å thick", "the search is short and can miss the lowest arrangement, and the barriers have no image lowering or band bending", "the k-mesh is shifted to leave out the zone's centre, so states at a band's very edge aren't sampled; a negative barrier means that the Fermi level lies in the band, and its size is rough", "VASP supplied the band edges' small steps from the k-mesh to the true extrema, and the spin–orbit shift", "in choosing the cells, any more or less N than a stoichiometric face has was priced at whichever end of the semiconductor's range of chemical potentials favours it least"], "electron_barrier_eV": 0.81, "hole_barrier_eV": 2.35, "hse06_band_gap_eV": 3.15, "interface_energy_J_per_m2": 2.31, "interface_energy_with_no_reservoir_J_per_m2": 2.85, "values_are": "means over the cells", "cells_without_a_result": 0, "barrier_standard_error_eV": 0.19, "barrier_standard_error_is": "from the 0.27 eV by which such a contact's cells usually scatter", "chemical_potentials_against_the_elements_eV": {"Ga": -0.65, "N": -0.65, "V": -0.55, "Co": -0.55, "Si": -0.55}, "cells": [{"contact_face": "(001)", "contact_strains_percent": [5.7, 0.2], "area_angstrom2": 66.2, "formula": "Co30Ga68N68Si32V29", "electron_barrier_eV": 0.88, "hole_barrier_eV": 2.27, "interface_energy_J_per_m2": 2.29, "rough_electron_barriers_at_the_semiconductors_upper_and_lower_faces_from_the_field_in_its_middle_eV": [0.76, 1.01], "k_mesh": [4, 4, 1], "largest_force_eV_per_angstrom": 0.067, "relaxation_settled": true, "thickest_mixed_layer_angstrom": 0.0, "contact_atoms": 91, "contact_atoms_over_3.6_angstrom_from_the_semiconductors": 65, "structure_from_the_learned_potential": {"lattice_angstrom": [[3.188, 5.194, 0.0], [-9.565, 5.194, 0.0], [-3.184, 5.032, 40.655]], "species": ["V", "V", "V", "Si", "Si", "Si", "Co", "Co", "Co", "Co", "Co", "Co", "Si", "Si", "Si", "V", "Si", "V", "N", "Ga", "Ga", "Ga", "N", "Ga", "N", "N", "Ga", "N", "Ga", "N", "N", "N", "Ga", "Ga", "N", "Ga", "Ga", "N", "Ga", "Ga", "N", "N", "N", "N", "N", "N", "Ga", "Ga", "Ga", "Ga", "Ga", "N", "Ga", "N", "Ga", "N", "Ga", "N", "Ga", "N", "Ga", "N", "Ga", "N", "Ga", "N", "Ga", "N", "Ga", "N", "Ga", "N", "Ga", "N", "Ga", "N", "Ga", "N", "Ga", "N", "Ga", "N", "Ga", "N", "Ga", "N", "Ga", "N", "Ga", "N", "Ga", "N", "Ga", "N", "Ga", "N", "Ga", "N", "Ga", "N", "Ga", "N", "Ga", "N", "Ga", "N", "Ga", "N", "Ga", "N", "Ga", "N", "Ga", "N", "Ga", "Ga", "Ga", "Ga", "N", "N", "N", "N", "N", "Ga", "Ga", "N", "N", "Ga", "Ga", "N", "Ga", "Ga", "N", "Ga", "N", "N", "N", "Ga", "Ga", "N", "N", "Ga", "Ga", "Ga", "N", "N", "Ga", "N", "Ga", "N", "N", "Ga", "Ga", "N", "Si", "V", "V", "Si", "Si", "Si", "V", "Co", "Co", "Co", "Co", "Co", "Co", "Si", "Si", "Si", "V", "V", "V", "V", "V", "V", "Si", "Si", "Si", "Co", "Co", "Co", "Co", "Co", "Co", "Si", "Si", "Si", "V", "V", "V", "V", "V", "V", "Si", "Si", "Si", "Co", "Co", "Co", "Co", "Co", "Co", "Si", "Si", "Si", "V", "V", "V", "V", "V", "V", "Si", "Si", "Si", "Co", "Co", "Co", "Co", "Co", "Co", "Si", "Si", "Si", "V", "V", "V"], "cartesian_positions_angstrom": [[-3.202, 5.79, -14.494], [-6.527, 7.535, -14.314], [-0.231, 3.948, -14.124], [2.397, 4.741, -13.907], [-0.791, 6.421, -13.786], [-4.034, 7.965, -13.746], [-6.084, 4.642, -13.589], [-2.813, 3.114, -13.368], [0.295, 1.648, -13.272], [-5.311, 9.599, -12.736], [1.081, 5.853, -12.612], [-4.57, 5.99, -12.494], [-7.216, 6.18, -12.374], [-2.344, 5.135, -12.347], [-4.596, 3.641, -12.114], [1.672, 3.318, -11.904], [-1.297, 2.62, -11.84], [-5.407, 7.796, -11.605], [-4.775, 3.295, -10.32], [1.56, 5.371, -10.249], [-8.02, 5.126, -10.18], [-4.769, 5.361, -10.14], [-1.506, 3.174, -10.133], [-1.582, 5.195, -10.118], [1.59, 3.307, -10.055], [-4.818, 8.362, -9.927], [-3.203, 2.614, -9.283], [-0.002, 0.628, -9.221], [-3.123, 7.779, -9.234], [-0.027, 5.862, -9.201], [-6.434, 5.796, -9.182], [-3.16, 5.833, -9.145], [0.027, 2.563, -9.143], [-6.454, 7.741, -9.056], [-3.195, 3.236, -7.424], [-6.385, 10.384, -7.362], [0.001, 5.202, -7.359], [-3.154, 8.412, -7.387], [-6.384, 5.164, -7.335], [-3.186, 5.192, -7.327], [0.003, 3.239, -7.346], [-6.394, 8.427, -7.294], [1.592, 5.839, -6.451], [-7.981, 5.824, -6.439], [-4.79, 5.829, -6.438], [-1.586, 5.828, -6.43], [-1.609, 2.6, -6.451], [-1.576, 7.782, -6.442], [-4.76, 7.782, -6.436], [-7.989, 7.782, -6.391], [-1.592, 5.192, -4.588], [-1.599, 3.235, -4.615], [1.594, 5.204, -4.596], [1.59, 3.247, -4.585], [-4.783, 5.193, -4.589], [-4.779, 3.237, -4.612], [-7.973, 5.189, -4.588], [-4.777, 8.43, -4.608], [-3.188, 2.599, -3.682], [0.0, 5.836, -3.682], [0.0, 2.599, -3.682], [0.0, 0.642, -3.682], [-3.188, 7.792, -3.682], [-3.188, 5.836, -3.682], [-6.377, 7.792, -3.682], [-6.377, 5.836, -3.682], [0.0, 5.196, -1.841], [0.0, 3.239, -1.841], [0.0, 0.002, -1.841], [-6.377, 8.433, -1.841], [-3.188, 5.196, -1.841], [-3.188, 3.239, -1.841], [-6.377, 5.196, -1.841], [-3.188, 8.433, -1.841], [-1.594, 2.599, -0.92], [1.594, 5.836, -0.92], [1.594, 2.599, -0.92], [-7.971, 5.836, -0.92], [-4.783, 2.599, -0.92], [-1.594, 5.836, -0.92], [-4.783, 7.792, -0.92], [-4.783, 5.836, -0.92], [1.594, 5.196, 0.92], [1.594, 3.239, 0.92], [-7.971, 5.196, 0.92], [-4.783, 8.433, 0.92], [-1.594, 5.196, 0.92], [-1.594, 3.239, 0.92], [-4.783, 5.196, 0.92], [-4.783, 3.239, 0.92], [0.0, 2.599, 1.841], [0.0, 0.642, 1.841], [-6.377, 7.792, 1.841], [-6.377, 5.836, 1.841], [-3.188, 2.599, 1.841], [0.0, 5.836, 1.841], [-3.188, 7.792, 1.841], [-3.188, 5.836, 1.841], [0.0, 0.002, 3.682], [-6.377, 8.433, 3.682], [-6.377, 5.196, 3.682], [-3.188, 8.433, 3.682], [0.0, 5.196, 3.682], [0.0, 3.239, 3.682], [-3.188, 5.196, 3.682], [-3.188, 3.239, 3.682], [1.592, 2.596, 4.584], [-7.968, 5.835, 4.604], [-4.78, 7.793, 4.59], [-4.778, 5.838, 4.61], [-1.596, 2.602, 4.593], [1.589, 5.841, 4.597], [-4.777, 2.597, 4.581], [-1.601, 5.834, 4.612], [1.57, 5.198, 6.418], [-7.959, 5.188, 6.431], [-1.616, 5.193, 6.443], [-4.764, 5.202, 6.442], [-4.754, 3.248, 6.418], [1.581, 3.24, 6.435], [-1.602, 3.238, 6.449], [-4.766, 8.426, 6.45], [-0.01, 0.631, 7.317], [-6.388, 7.782, 7.313], [-3.137, 7.795, 7.317], [-0.03, 5.841, 7.359], [-6.358, 5.836, 7.364], [-0.006, 2.582, 7.334], [-3.192, 2.61, 7.366], [-3.192, 5.838, 7.431], [-6.424, 10.338, 9.113], [-0.062, 5.16, 9.161], [-3.062, 8.466, 9.148], [-6.316, 5.225, 9.204], [-6.405, 8.396, 9.184], [-0.017, 3.21, 9.203], [-3.182, 3.272, 9.235], [-3.198, 5.229, 9.306], [-4.716, 7.832, 9.876], [1.55, 5.789, 9.971], [-8.004, 5.764, 10.003], [-1.598, 2.561, 10.066], [-8.003, 7.724, 10.144], [-4.728, 2.664, 10.218], [-1.585, 5.843, 10.234], [-4.797, 5.929, 10.252], [-8.032, 4.976, 11.72], [-4.178, 8.33, 11.705], [1.312, 5.626, 11.838], [-1.733, 2.426, 12.01], [-4.467, 3.348, 12.111], [-1.522, 5.4, 12.144], [-4.678, 6.422, 12.222], [-6.583, 9.56, 12.343], [1.642, 3.157, 12.499], [-2.943, 8.52, 13.007], [-3.349, 2.084, 13.329], [-0.91, 2.837, 13.488], [-3.888, 4.385, 13.518], [-7.146, 6.186, 13.595], [-0.042, 0.396, 13.765], [0.27, 4.706, 13.76], [-2.833, 6.326, 13.865], [-6.105, 8.202, 13.98], [-5.285, 5.71, 14.59], [0.979, 2.371, 14.667], [-2.167, 4.021, 14.846], [-4.169, 7.673, 15.144], [-1.022, 5.933, 15.234], [2.051, 4.222, 15.332], [-1.749, 1.479, 15.514], [-8.041, 4.864, 15.533], [-4.79, 3.106, 15.532], [-3.253, 5.764, 16.524], [-6.412, 7.473, 16.483], [-0.117, 4.042, 16.556], [-5.754, 5.104, 16.786], [0.591, 1.66, 16.817], [-2.605, 3.387, 16.94], [-3.723, 8.374, 17.247], [2.637, 4.925, 17.328], [-0.572, 6.644, 17.317], [-4.484, 3.789, 18.084], [-7.63, 5.522, 18.036], [-1.255, 2.047, 18.085], [-2.439, 7.052, 18.501], [-5.587, 8.77, 18.459], [0.769, 5.323, 18.508], [-4.954, 6.393, 18.808], [1.43, 2.938, 18.834], [-1.742, 4.692, 18.879], [-6.546, 3.819, 19.806], [-0.128, 0.349, 19.803], [-3.35, 2.09, 19.814], [-4.026, 4.456, 20.18], [-7.199, 6.187, 20.154], [-0.829, 2.708, 20.191], [-2.876, 6.384, 20.596], [-6.041, 8.111, 20.569], [0.315, 4.644, 20.594], [-5.341, 5.798, 21.364], [1.044, 2.315, 21.384], [-2.156, 4.053, 21.379], [-4.182, 7.726, 21.801], [2.2, 4.248, 21.754], [-1.007, 5.987, 21.785], [-4.859, 3.163, 22.158], [-8.03, 4.9, 22.146], [-1.673, 1.419, 22.17], [-3.259, 5.782, 23.152], [-6.438, 7.493, 23.11], [-0.08, 4.017, 23.099], [-5.769, 5.128, 23.454], [0.617, 1.66, 23.506], [-2.601, 3.398, 23.479], [-3.726, 8.398, 23.916], [2.638, 4.902, 23.858], [-0.588, 6.677, 23.889], [-4.468, 3.797, 24.698], [-7.614, 5.515, 24.707], [-1.27, 2.067, 24.696], [-2.448, 7.064, 25.165], [-5.61, 8.742, 25.106], [0.759, 5.334, 25.04], [-4.964, 6.406, 25.42], [1.379, 2.961, 25.547], [-1.74, 4.682, 25.442]]}, "structure_relaxed_in_r2scan": {"lattice_angstrom": [[3.188, 5.194, 0.0], [-9.565, 5.194, 0.0], [-3.202, 4.985, 40.67]], "species": ["V", "V", "V", "Si", "Si", "Si", "Co", "Co", "Co", "Co", "Co", "Co", "Si", "Si", "Si", "V", "Si", "V", "N", "Ga", "Ga", "Ga", "N", "Ga", "N", "N", "Ga", "N", "Ga", "N", "N", "N", "Ga", "Ga", "N", "Ga", "Ga", "N", "Ga", "Ga", "N", "N", "N", "N", "N", "N", "Ga", "Ga", "Ga", "Ga", "Ga", "N", "Ga", "N", "Ga", "N", "Ga", "N", "Ga", "N", "Ga", "N", "Ga", "N", "Ga", "N", "Ga", "N", "Ga", "N", "Ga", "N", "Ga", "N", "Ga", "N", "Ga", "N", "Ga", "N", "Ga", "N", "Ga", "N", "Ga", "N", "Ga", "N", "Ga", "N", "Ga", "N", "Ga", "N", "Ga", "N", "Ga", "N", "Ga", "N", "Ga", "N", "Ga", "N", "Ga", "N", "Ga", "N", "Ga", "N", "Ga", "N", "Ga", "N", "Ga", "Ga", "Ga", "Ga", "N", "N", "N", "N", "N", "Ga", "Ga", "N", "N", "Ga", "Ga", "N", "Ga", "Ga", "N", "Ga", "N", "N", "N", "Ga", "Ga", "N", "N", "Ga", "Ga", "Ga", "N", "N", "Ga", "N", "Ga", "N", "N", "Ga", "Ga", "N", "Si", "V", "V", "Si", "Si", "Si", "V", "Co", "Co", "Co", "Co", "Co", "Co", "Si", "Si", "Si", "V", "V", "V", "V", "V", "V", "Si", "Si", "Si", "Co", "Co", "Co", "Co", "Co", "Co", "Si", "Si", "Si", "V", "V", "V", "V", "V", "V", "Si", "Si", "Si", "Co", "Co", "Co", "Co", "Co", "Co", "Si", "Si", "Si", "V", "V", "V", "V", "V", "V", "Si", "Si", "Si", "Co", "Co", "Co", "Co", "Co", "Co", "Si", "Si", "Si", "V", "V", "V"], "cartesian_positions_angstrom": [[-3.157, 5.857, -14.473], [-6.535, 7.521, -14.325], [-0.204, 3.989, -14.16], [2.416, 4.732, -13.922], [-0.746, 6.442, -13.768], [-4.068, 8.012, -13.767], [-6.104, 4.704, -13.571], [-2.771, 3.153, -13.36], [0.312, 1.624, -13.317], [-5.307, 9.609, -12.704], [1.133, 5.848, -12.592], [-4.621, 6.032, -12.486], [-7.254, 6.221, -12.342], [-2.366, 5.173, -12.338], [-4.575, 3.692, -12.137], [1.661, 3.346, -11.913], [-1.259, 2.617, -11.854], [-5.411, 7.824, -11.585], [-4.776, 3.32, -10.323], [1.549, 5.388, -10.251], [-8.031, 5.123, -10.18], [-4.773, 5.378, -10.148], [-1.5, 3.19, -10.136], [-1.587, 5.212, -10.132], [1.591, 3.328, -10.032], [-4.826, 8.355, -9.893], [-3.199, 2.631, -9.306], [-0.005, 0.645, -9.204], [-3.116, 7.791, -9.237], [-0.039, 5.886, -9.192], [-6.437, 5.796, -9.171], [-3.163, 5.849, -9.138], [0.036, 2.581, -9.149], [-6.479, 7.745, -9.058], [-3.192, 3.243, -7.422], [-6.387, 10.387, -7.371], [-0.002, 5.213, -7.371], [-3.154, 8.417, -7.37], [-6.385, 5.168, -7.342], [-3.188, 5.199, -7.338], [0.004, 3.252, -7.333], [-6.394, 8.433, -7.276], [1.59, 5.845, -6.445], [-7.983, 5.828, -6.432], [-4.79, 5.832, -6.43], [-1.588, 5.833, -6.423], [-1.608, 2.605, -6.46], [-1.574, 7.786, -6.449], [-4.761, 7.783, -6.442], [-7.99, 7.786, -6.393], [-1.592, 5.193, -4.597], [-1.599, 3.236, -4.607], [1.593, 5.205, -4.606], [1.59, 3.248, -4.573], [-4.783, 5.194, -4.597], [-4.777, 3.238, -4.603], [-7.973, 5.189, -4.598], [-4.776, 8.43, -4.598], [-3.188, 2.599, -3.682], [0.0, 5.836, -3.682], [0.0, 2.599, -3.682], [0.0, 0.642, -3.682], [-3.188, 7.792, -3.682], [-3.188, 5.836, -3.682], [-6.377, 7.792, -3.682], [-6.377, 5.836, -3.682], [0.0, 5.196, -1.841], [0.0, 3.239, -1.841], [0.0, 0.002, -1.841], [-6.377, 8.433, -1.841], [-3.188, 5.196, -1.841], [-3.188, 3.239, -1.841], [-6.377, 5.196, -1.841], [-3.188, 8.433, -1.841], [-1.594, 2.599, -0.92], [1.594, 5.836, -0.92], [1.594, 2.599, -0.92], [-7.971, 5.836, -0.92], [-4.783, 2.599, -0.92], [-1.594, 5.836, -0.92], [-4.783, 7.792, -0.92], [-4.783, 5.836, -0.92], [1.594, 5.196, 0.92], [1.594, 3.239, 0.92], [-7.971, 5.196, 0.92], [-4.783, 8.433, 0.92], [-1.594, 5.196, 0.92], [-1.594, 3.239, 0.92], [-4.783, 5.196, 0.92], [-4.783, 3.239, 0.92], [0.0, 2.599, 1.841], [0.0, 0.642, 1.841], [-6.377, 7.792, 1.841], [-6.377, 5.836, 1.841], [-3.188, 2.599, 1.841], [0.0, 5.836, 1.841], [-3.188, 7.792, 1.841], [-3.188, 5.836, 1.841], [0.0, 0.002, 3.682], [-6.377, 8.433, 3.682], [-6.377, 5.196, 3.682], [-3.188, 8.433, 3.682], [0.0, 5.196, 3.682], [0.0, 3.239, 3.682], [-3.188, 5.196, 3.682], [-3.188, 3.239, 3.682], [1.592, 2.597, 4.593], [-7.968, 5.836, 4.595], [-4.78, 7.794, 4.599], [-4.778, 5.84, 4.601], [-1.597, 2.602, 4.602], [1.589, 5.84, 4.59], [-4.777, 2.596, 4.588], [-1.601, 5.834, 4.604], [1.571, 5.202, 6.425], [-7.958, 5.193, 6.434], [-1.616, 5.196, 6.45], [-4.763, 5.206, 6.445], [-4.754, 3.252, 6.409], [1.584, 3.244, 6.43], [-1.599, 3.24, 6.445], [-4.767, 8.432, 6.445], [-0.008, 0.637, 7.305], [-6.387, 7.788, 7.329], [-3.136, 7.796, 7.323], [-0.03, 5.847, 7.349], [-6.358, 5.843, 7.345], [-0.001, 2.588, 7.349], [-3.195, 2.615, 7.373], [-3.191, 5.841, 7.421], [-6.418, 10.35, 9.122], [-0.058, 5.171, 9.175], [-3.055, 8.476, 9.13], [-6.315, 5.235, 9.202], [-6.399, 8.41, 9.177], [-0.006, 3.223, 9.194], [-3.184, 3.283, 9.217], [-3.203, 5.239, 9.324], [-4.707, 7.838, 9.88], [1.555, 5.809, 9.955], [-7.995, 5.783, 9.982], [-1.597, 2.574, 10.052], [-7.996, 7.746, 10.184], [-4.728, 2.669, 10.226], [-1.584, 5.853, 10.234], [-4.804, 5.941, 10.234], [-7.997, 4.981, 11.714], [-4.153, 8.339, 11.673], [1.353, 5.67, 11.857], [-1.717, 2.469, 11.974], [-4.46, 3.339, 12.096], [-1.54, 5.359, 12.173], [-4.748, 6.5, 12.271], [-6.553, 9.603, 12.329], [1.659, 3.215, 12.528], [-2.944, 8.545, 13.025], [-3.378, 2.12, 13.302], [-0.93, 2.825, 13.487], [-3.899, 4.413, 13.492], [-7.14, 6.164, 13.6], [-0.008, 0.402, 13.782], [0.263, 4.718, 13.716], [-2.846, 6.356, 13.839], [-6.084, 8.17, 13.938], [-5.286, 5.699, 14.617], [0.964, 2.371, 14.634], [-2.188, 4.025, 14.823], [-4.163, 7.67, 15.153], [-1.026, 5.933, 15.212], [2.064, 4.198, 15.316], [-1.738, 1.472, 15.508], [-8.03, 4.84, 15.516], [-4.779, 3.107, 15.519], [-3.261, 5.747, 16.491], [-6.396, 7.448, 16.461], [-0.121, 4.026, 16.509], [-5.763, 5.091, 16.804], [0.584, 1.656, 16.801], [-2.606, 3.381, 16.926], [-3.731, 8.358, 17.246], [2.639, 4.917, 17.304], [-0.566, 6.63, 17.3], [-4.49, 3.774, 18.073], [-7.65, 5.514, 18.026], [-1.265, 2.037, 18.074], [-2.444, 7.03, 18.487], [-5.606, 8.755, 18.455], [0.761, 5.3, 18.495], [-4.963, 6.385, 18.829], [1.409, 2.924, 18.843], [-1.753, 4.676, 18.891], [-6.552, 3.804, 19.787], [-0.143, 0.33, 19.8], [-3.361, 2.08, 19.798], [-4.029, 4.44, 20.181], [-7.212, 6.166, 20.159], [-0.835, 2.687, 20.195], [-2.885, 6.375, 20.594], [-6.061, 8.1, 20.572], [0.306, 4.628, 20.594], [-5.342, 5.785, 21.372], [1.049, 2.304, 21.394], [-2.151, 4.043, 21.386], [-4.187, 7.724, 21.794], [2.192, 4.24, 21.78], [-1.006, 5.981, 21.784], [-4.859, 3.153, 22.168], [-8.036, 4.892, 22.167], [-1.672, 1.409, 22.188], [-3.271, 5.776, 23.14], [-6.416, 7.47, 23.113], [-0.097, 4.005, 23.111], [-5.774, 5.11, 23.473], [0.618, 1.657, 23.524], [-2.613, 3.392, 23.487], [-3.736, 8.387, 23.924], [2.654, 4.892, 23.889], [-0.588, 6.663, 23.895], [-4.476, 3.783, 24.699], [-7.627, 5.501, 24.735], [-1.285, 2.053, 24.691], [-2.449, 7.047, 25.164], [-5.629, 8.721, 25.13], [0.759, 5.318, 25.058], [-4.951, 6.4, 25.445], [1.32, 2.941, 25.621], [-1.723, 4.664, 25.46]]}}, {"contact_face": "(100)", "contact_strains_percent": [-1.5, -5.8], "area_angstrom2": 66.2, "formula": "Co34Ga64N65Si37V30", "electron_barrier_eV": 0.73, "hole_barrier_eV": 2.42, "interface_energy_J_per_m2": 2.33, "rough_electron_barriers_at_the_semiconductors_upper_and_lower_faces_from_the_field_in_its_middle_eV": [0.68, 0.78], "k_mesh": [4, 4, 1], "largest_force_eV_per_angstrom": 0.115, "relaxation_settled": true, "thickest_mixed_layer_angstrom": 0.7, "contact_atoms": 101, "contact_atoms_over_3.6_angstrom_from_the_semiconductors": 73, "structure_from_the_learned_potential": {"lattice_angstrom": [[6.377, 0.0, 0.0], [0.0, 10.388, 0.0], [1.691, -4.311, 40.18]], "species": ["Co", "Co", "Co", "V", "V", "V", "V", "V", "V", "Co", "Co", "Co", "Co", "N", "Si", "Si", "Co", "Si", "Si", "Si", "Si", "Ga", "N", "N", "N", "Ga", "Ga", "N", "Ga", "Ga", "N", "Ga", "Ga", "N", "N", "Ga", "N", "N", "N", "Ga", "N", "Ga", "Ga", "N", "Ga", "N", "N", "N", "N", "Ga", "Ga", "Ga", "Ga", "Ga", "N", "Ga", "N", "Ga", "N", "Ga", "N", "Ga", "N", "Ga", "N", "Ga", "N", "Ga", "N", "Ga", "N", "Ga", "N", "Ga", "N", "Ga", "N", "Ga", "N", "Ga", "N", "Ga", "N", "Ga", "N", "Ga", "N", "Ga", "N", "Ga", "N", "Ga", "N", "Ga", "N", "Ga", "N", "Ga", "N", "Ga", "N", "Ga", "N", "Ga", "N", "Ga", "N", "Ga", "N", "Ga", "N", "Ga", "N", "Ga", "N", "Ga", "N", "Ga", "Ga", "Ga", "Ga", "N", "N", "N", "N", "Ga", "N", "N", "Ga", "N", "Ga", "N", "Ga", "N", "Ga", "Ga", "Ga", "Ga", "N", "N", "N", "N", "Ga", "Ga", "N", "Ga", "N", "N", "Ga", "Si", "Si", "Si", "Si", "Co", "Si", "Si", "Co", "Si", "Co", "Co", "Co", "V", "V", "V", "V", "V", "V", "Co", "Co", "Co", "Si", "Si", "Si", "Si", "Si", "Si", "Co", "Co", "Co", "V", "V", "V", "V", "V", "V", "Co", "Co", "Co", "Si", "Si", "Si", "Si", "Si", "Si", "Co", "Co", "Co", "V", "V", "V", "V", "V", "V", "Co", "Co", "Co", "Si", "Si", "Si", "Si", "Si", "Si", "Co", "Co", "Co", "V", "V", "V", "V", "V", "V", "Co", "Co", "Co", "Si", "Si", "Si", "Si", "Si", "Si"], "cartesian_positions_angstrom": [[1.952, 5.608, -14.753], [1.912, 9.023, -14.754], [1.872, 2.124, -14.608], [4.266, 2.183, -14.05], [4.451, 8.995, -14.053], [0.332, 7.336, -13.921], [4.444, 5.65, -13.825], [0.408, 3.957, -13.776], [0.144, 10.308, -13.782], [2.912, 3.881, -13.152], [2.864, 7.466, -13.149], [6.363, 1.95, -12.849], [2.215, 0.481, -12.677], [6.112, 8.66, -12.578], [1.727, 5.714, -12.444], [4.483, 0.545, -12.318], [5.809, 5.598, -12.175], [1.504, 8.738, -11.99], [4.855, 3.502, -11.912], [4.794, 7.645, -11.824], [1.815, 2.593, -11.789], [1.673, 0.162, -10.218], [1.519, 8.51, -10.207], [4.736, 8.345, -10.155], [4.774, 3.278, -10.115], [1.554, 5.159, -10.1], [4.815, 10.354, -10.084], [1.639, 3.162, -10.105], [4.783, 5.299, -10.047], [3.102, 7.796, -9.248], [0.046, 0.624, -9.214], [6.367, 2.568, -9.22], [-0.002, 7.789, -9.21], [3.142, 5.838, -9.192], [3.232, 0.626, -9.143], [3.244, 2.57, -9.152], [0.023, 5.837, -9.114], [3.165, 8.416, -7.4], [6.369, 8.434, -7.384], [0.021, 10.387, -7.356], [6.38, 3.22, -7.38], [3.179, 5.197, -7.332], [3.189, 10.37, -7.324], [3.2, 3.242, -7.35], [6.378, 5.174, -7.299], [4.796, 0.631, -6.442], [4.775, 5.834, -6.434], [1.6, 0.638, -6.43], [1.593, 5.832, -6.419], [4.771, 7.79, -6.456], [1.583, 7.787, -6.439], [1.598, 2.59, -6.436], [4.793, 2.587, -6.427], [4.786, -0.002, -4.592], [4.78, 8.429, -4.618], [4.78, 5.196, -4.586], [4.785, 3.239, -4.604], [1.594, -0.0, -4.585], [1.593, 8.432, -4.61], [1.596, 5.192, -4.579], [1.593, 3.237, -4.606], [3.188, 7.792, -3.682], [3.188, 5.836, -3.682], [3.188, 2.599, -3.682], [3.188, 0.642, -3.682], [6.377, 7.792, -3.682], [6.377, 5.836, -3.682], [6.377, 2.599, -3.682], [6.377, 0.642, -3.682], [6.377, 0.002, -1.841], [6.377, 8.433, -1.841], [6.377, 5.196, -1.841], [6.377, 3.239, -1.841], [3.188, 0.002, -1.841], [3.188, 8.433, -1.841], [3.188, 5.196, -1.841], [3.188, 3.239, -1.841], [4.783, 7.792, -0.92], [4.783, 5.836, -0.92], [4.783, 2.599, -0.92], [4.783, 0.642, -0.92], [1.594, 7.792, -0.92], [1.594, 5.836, -0.92], [1.594, 2.599, -0.92], [1.594, 0.642, -0.92], [1.594, 0.002, 0.92], [1.594, 8.433, 0.92], [1.594, 5.196, 0.92], [1.594, 3.239, 0.92], [4.783, 0.002, 0.92], [4.783, 8.433, 0.92], [4.783, 5.196, 0.92], [4.783, 3.239, 0.92], [6.377, 7.792, 1.841], [6.377, 5.836, 1.841], [6.377, 2.599, 1.841], [6.377, 0.642, 1.841], [3.188, 7.792, 1.841], [3.188, 5.836, 1.841], [3.188, 2.599, 1.841], [3.188, 0.642, 1.841], [3.188, 0.002, 3.682], [3.188, 8.433, 3.682], [3.188, 5.196, 3.682], [3.188, 3.239, 3.682], [6.377, 0.002, 3.682], [6.377, 8.433, 3.682], [6.377, 5.196, 3.682], [6.377, 3.239, 3.682], [1.592, 7.796, 4.6], [1.598, 5.841, 4.604], [1.601, 2.597, 4.575], [1.594, 0.641, 4.603], [4.782, 7.795, 4.595], [4.782, 5.838, 4.613], [4.778, 2.596, 4.579], [4.781, 0.641, 4.614], [1.593, 10.378, 6.426], [1.613, 5.201, 6.425], [4.788, 5.195, 6.441], [4.77, 10.386, 6.446], [1.616, 3.245, 6.413], [4.777, 3.238, 6.423], [4.764, 8.434, 6.449], [1.581, 8.428, 6.463], [0.015, 2.571, 7.256], [0.021, 5.867, 7.34], [0.005, 0.619, 7.366], [3.19, 2.598, 7.341], [3.168, 0.64, 7.379], [3.183, 7.793, 7.371], [3.196, 5.834, 7.401], [6.348, 7.816, 7.379], [0.036, 3.276, 9.034], [0.076, 5.215, 9.125], [3.124, 10.371, 9.203], [0.024, 10.365, 9.205], [3.215, 5.206, 9.231], [3.209, 3.258, 9.209], [3.144, 8.411, 9.221], [6.298, 8.41, 9.268], [4.771, 0.699, 10.004], [4.878, 2.667, 10.015], [1.567, 2.717, 10.084], [4.871, 5.808, 10.132], [1.545, 7.789, 10.164], [1.58, 0.701, 10.173], [1.619, 5.772, 10.246], [4.688, 7.904, 10.361], [5.13, 4.953, 11.645], [4.699, 0.306, 11.685], [1.546, 5.074, 11.974], [1.415, 0.938, 11.987], [0.331, 3.15, 12.117], [1.559, 8.247, 12.469], [4.448, 2.889, 12.577], [3.839, 8.907, 12.681], [4.247, 6.814, 12.975], [6.25, 9.859, 12.935], [3.494, 4.808, 13.227], [3.364, 1.085, 13.215], [1.821, 2.982, 13.848], [6.044, 4.915, 13.946], [5.975, 1.384, 13.936], [5.995, 7.992, 14.169], [1.827, 6.434, 14.205], [1.95, 9.892, 14.231], [4.431, 9.939, 14.831], [4.32, 2.975, 14.844], [4.354, 6.306, 15.125], [3.171, 1.267, 15.472], [3.087, 4.622, 15.474], [3.274, 8.161, 15.342], [6.375, 3.033, 15.659], [6.398, 6.414, 15.865], [6.386, 9.909, 15.702], [1.142, 1.27, 16.232], [1.154, 4.688, 16.336], [1.228, 8.181, 16.287], [5.081, 1.277, 16.996], [5.037, 4.641, 17.022], [5.085, 8.183, 17.017], [2.889, 2.954, 17.27], [2.867, 6.452, 17.217], [2.907, 9.88, 17.18], [0.4, 2.959, 17.94], [0.418, 6.438, 18.027], [0.41, 9.9, 17.929], [1.589, 1.225, 18.489], [1.586, 4.69, 18.541], [1.596, 8.185, 18.518], [4.792, 2.959, 18.804], [4.763, 6.433, 18.768], [4.781, 9.906, 18.763], [3.596, 1.233, 19.326], [3.598, 4.698, 19.337], [3.603, 8.173, 19.329], [6.085, 1.214, 20.069], [6.059, 4.717, 20.069], [6.075, 8.177, 20.062], [1.893, 2.954, 20.27], [1.901, 6.446, 20.286], [1.88, 9.895, 20.285], [4.364, 2.965, 21.004], [4.371, 6.44, 21.004], [4.378, 9.893, 21.002], [3.18, 1.223, 21.543], [3.198, 4.709, 21.563], [3.19, 8.172, 21.558], [6.374, 2.972, 21.812], [6.38, 6.465, 21.828], [6.376, 9.87, 21.865], [1.177, 1.227, 22.38], [1.167, 4.714, 22.314], [1.195, 8.162, 22.441], [5.082, 1.246, 23.063], [5.082, 4.764, 23.12], [5.057, 8.127, 23.151], [2.924, 2.938, 23.289], [2.912, 6.473, 23.339], [2.867, 9.88, 23.317], [0.439, 2.96, 24.028], [0.4, 6.435, 24.082], [0.449, 9.87, 24.116], [1.594, 1.243, 24.594], [1.626, 4.678, 24.45], [1.597, 8.12, 24.733], [4.818, 2.995, 24.807], [4.752, 6.456, 25.008], [4.76, 9.936, 24.809]]}, "structure_relaxed_in_r2scan": {"lattice_angstrom": [[6.377, 0.0, 0.0], [0.0, 10.388, 0.0], [1.689, -4.352, 40.198]], "species": ["Co", "Co", "Co", "V", "V", "V", "V", "V", "V", "Co", "Co", "Co", "Co", "N", "Si", "Si", "Co", "Si", "Si", "Si", "Si", "Ga", "N", "N", "N", "Ga", "Ga", "N", "Ga", "Ga", "N", "Ga", "Ga", "N", "N", "Ga", "N", "N", "N", "Ga", "N", "Ga", "Ga", "N", "Ga", "N", "N", "N", "N", "Ga", "Ga", "Ga", "Ga", "Ga", "N", "Ga", "N", "Ga", "N", "Ga", "N", "Ga", "N", "Ga", "N", "Ga", "N", "Ga", "N", "Ga", "N", "Ga", "N", "Ga", "N", "Ga", "N", "Ga", "N", "Ga", "N", "Ga", "N", "Ga", "N", "Ga", "N", "Ga", "N", "Ga", "N", "Ga", "N", "Ga", "N", "Ga", "N", "Ga", "N", "Ga", "N", "Ga", "N", "Ga", "N", "Ga", "N", "Ga", "N", "Ga", "N", "Ga", "N", "Ga", "N", "Ga", "N", "Ga", "Ga", "Ga", "Ga", "N", "N", "N", "N", "Ga", "N", "N", "Ga", "N", "Ga", "N", "Ga", "N", "Ga", "Ga", "Ga", "Ga", "N", "N", "N", "N", "Ga", "Ga", "N", "Ga", "N", "N", "Ga", "Si", "Si", "Si", "Si", "Co", "Si", "Si", "Co", "Si", "Co", "Co", "Co", "V", "V", "V", "V", "V", "V", "Co", "Co", "Co", "Si", "Si", "Si", "Si", "Si", "Si", "Co", "Co", "Co", "V", "V", "V", "V", "V", "V", "Co", "Co", "Co", "Si", "Si", "Si", "Si", "Si", "Si", "Co", "Co", "Co", "V", "V", "V", "V", "V", "V", "Co", "Co", "Co", "Si", "Si", "Si", "Si", "Si", "Si", "Co", "Co", "Co", "V", "V", "V", "V", "V", "V", "Co", "Co", "Co", "Si", "Si", "Si", "Si", "Si", "Si"], "cartesian_positions_angstrom": [[1.948, 5.663, -14.736], [1.9, 9.075, -14.739], [1.887, 2.166, -14.588], [4.23, 2.226, -13.998], [4.462, 8.98, -14.044], [0.277, 7.351, -13.879], [4.422, 5.737, -13.807], [0.434, 4.011, -13.754], [0.163, 10.3, -13.771], [2.944, 3.948, -13.129], [2.849, 7.508, -13.141], [6.339, 1.963, -12.907], [2.237, 0.462, -12.685], [6.072, 8.719, -12.566], [1.707, 5.773, -12.431], [4.502, 0.578, -12.305], [5.773, 5.607, -12.178], [1.478, 8.756, -11.993], [4.891, 3.516, -11.901], [4.781, 7.646, -11.824], [1.81, 2.591, -11.848], [1.687, 0.177, -10.228], [1.511, 8.524, -10.2], [4.739, 8.35, -10.146], [4.788, 3.283, -10.102], [1.553, 5.164, -10.12], [4.817, 10.358, -10.085], [1.642, 3.161, -10.126], [4.78, 5.312, -10.063], [3.096, 7.802, -9.254], [0.051, 0.636, -9.21], [6.378, 2.576, -9.222], [-0.003, 7.789, -9.212], [3.137, 5.846, -9.188], [3.239, 0.636, -9.136], [3.243, 2.58, -9.169], [0.024, 5.843, -9.11], [3.163, 8.419, -7.397], [6.37, 8.435, -7.378], [0.026, 10.389, -7.366], [6.386, 3.224, -7.373], [3.179, 5.197, -7.344], [3.191, 10.374, -7.332], [3.2, 3.243, -7.352], [6.378, 5.178, -7.308], [4.8, 0.632, -6.439], [4.773, 5.834, -6.431], [1.602, 0.638, -6.424], [1.596, 5.832, -6.415], [4.769, 7.789, -6.462], [1.582, 7.786, -6.443], [1.601, 2.59, -6.44], [4.793, 2.587, -6.436], [4.786, -0.002, -4.599], [4.779, 8.429, -4.615], [4.78, 5.196, -4.593], [4.785, 3.239, -4.602], [1.593, -0.0, -4.591], [1.593, 8.432, -4.605], [1.596, 5.192, -4.585], [1.594, 3.237, -4.602], [3.188, 7.792, -3.682], [3.188, 5.836, -3.682], [3.188, 2.599, -3.682], [3.188, 0.642, -3.682], [6.377, 7.792, -3.682], [6.377, 5.836, -3.682], [6.377, 2.599, -3.682], [6.377, 0.642, -3.682], [6.377, 0.002, -1.841], [6.377, 8.433, -1.841], [6.377, 5.196, -1.841], [6.377, 3.239, -1.841], [3.188, 0.002, -1.841], [3.188, 8.433, -1.841], [3.188, 5.196, -1.841], [3.188, 3.239, -1.841], [4.783, 7.792, -0.92], [4.783, 5.836, -0.92], [4.783, 2.599, -0.92], [4.783, 0.642, -0.92], [1.594, 7.792, -0.92], [1.594, 5.836, -0.92], [1.594, 2.599, -0.92], [1.594, 0.642, -0.92], [1.594, 0.002, 0.92], [1.594, 8.433, 0.92], [1.594, 5.196, 0.92], [1.594, 3.239, 0.92], [4.783, 0.002, 0.92], [4.783, 8.433, 0.92], [4.783, 5.196, 0.92], [4.783, 3.239, 0.92], [6.377, 7.792, 1.841], [6.377, 5.836, 1.841], [6.377, 2.599, 1.841], [6.377, 0.642, 1.841], [3.188, 7.792, 1.841], [3.188, 5.836, 1.841], [3.188, 2.599, 1.841], [3.188, 0.642, 1.841], [3.188, 0.002, 3.682], [3.188, 8.433, 3.682], [3.188, 5.196, 3.682], [3.188, 3.239, 3.682], [6.377, 0.002, 3.682], [6.377, 8.433, 3.682], [6.377, 5.196, 3.682], [6.377, 3.239, 3.682], [1.592, 7.796, 4.606], [1.6, 5.841, 4.599], [1.602, 2.597, 4.58], [1.595, 0.642, 4.598], [4.782, 7.796, 4.601], [4.783, 5.838, 4.607], [4.777, 2.597, 4.584], [4.781, 0.641, 4.609], [1.597, 10.383, 6.431], [1.616, 5.204, 6.43], [4.791, 5.198, 6.444], [4.772, 10.39, 6.452], [1.621, 3.248, 6.404], [4.774, 3.242, 6.413], [4.766, 8.439, 6.441], [1.581, 8.433, 6.456], [0.015, 2.583, 7.258], [0.024, 5.872, 7.335], [0.009, 0.629, 7.356], [3.191, 2.604, 7.357], [3.171, 0.647, 7.38], [3.184, 7.803, 7.376], [3.2, 5.843, 7.392], [6.347, 7.821, 7.387], [0.031, 3.289, 9.014], [0.078, 5.219, 9.134], [3.132, 10.394, 9.222], [0.033, 10.381, 9.202], [3.226, 5.213, 9.23], [3.214, 3.268, 9.202], [3.147, 8.435, 9.207], [6.3, 8.428, 9.255], [4.787, 0.706, 10.009], [4.886, 2.687, 10.041], [1.561, 2.754, 10.116], [4.876, 5.825, 10.133], [1.55, 7.799, 10.158], [1.579, 0.722, 10.176], [1.632, 5.786, 10.228], [4.682, 7.919, 10.368], [5.121, 4.965, 11.658], [4.756, 0.312, 11.707], [1.575, 5.046, 11.944], [1.395, 0.923, 11.992], [0.297, 3.201, 12.079], [1.552, 8.272, 12.436], [4.444, 2.895, 12.588], [3.854, 8.903, 12.674], [4.193, 6.798, 12.972], [6.257, 9.853, 12.99], [3.457, 4.781, 13.215], [3.368, 1.079, 13.197], [1.838, 2.912, 13.814], [6.048, 4.892, 13.949], [6.015, 1.438, 13.91], [6.026, 7.952, 14.119], [1.801, 6.441, 14.189], [1.971, 9.87, 14.206], [4.42, 9.934, 14.808], [4.338, 2.963, 14.856], [4.348, 6.285, 15.102], [3.179, 1.257, 15.472], [3.079, 4.603, 15.468], [3.271, 8.145, 15.335], [6.409, 3.024, 15.66], [6.385, 6.399, 15.863], [6.381, 9.914, 15.667], [1.156, 1.252, 16.25], [1.16, 4.693, 16.355], [1.209, 8.179, 16.268], [5.102, 1.263, 16.999], [5.047, 4.632, 17.028], [5.083, 8.193, 17.013], [2.874, 2.94, 17.272], [2.845, 6.445, 17.218], [2.898, 9.867, 17.188], [0.401, 2.954, 17.944], [0.41, 6.438, 18.025], [0.402, 9.882, 17.922], [1.574, 1.213, 18.505], [1.574, 4.688, 18.562], [1.59, 8.178, 18.524], [4.781, 2.951, 18.804], [4.748, 6.429, 18.762], [4.773, 9.894, 18.77], [3.591, 1.222, 19.344], [3.593, 4.69, 19.357], [3.593, 8.166, 19.351], [6.069, 1.205, 20.082], [6.039, 4.719, 20.083], [6.062, 8.161, 20.072], [1.915, 2.946, 20.282], [1.912, 6.438, 20.301], [1.891, 9.889, 20.294], [4.369, 2.955, 21.014], [4.371, 6.437, 21.012], [4.378, 9.886, 21.016], [3.188, 1.213, 21.576], [3.21, 4.7, 21.593], [3.194, 8.166, 21.589], [6.386, 2.966, 21.815], [6.382, 6.459, 21.843], [6.386, 9.855, 21.871], [1.172, 1.216, 22.405], [1.176, 4.713, 22.337], [1.199, 8.148, 22.477], [5.098, 1.234, 23.098], [5.109, 4.758, 23.143], [5.066, 8.131, 23.183], [2.895, 2.916, 23.318], [2.911, 6.468, 23.369], [2.841, 9.872, 23.357], [0.42, 2.956, 24.03], [0.4, 6.429, 24.11], [0.432, 9.848, 24.135], [1.56, 1.235, 24.637], [1.61, 4.655, 24.469], [1.589, 8.108, 24.786], [4.8, 3.004, 24.817], [4.761, 6.443, 25.04], [4.746, 9.944, 24.844]]}}], "notes_on_the_results": {"notes": ["the search could add or remove atoms at the chemical potentials given, as if from a reservoir, and the interface energy includes what that gained; had the two crystals been their only source, with pure elements left over, the same cells would give 2.85 J/m², or less if those elements reacted in turn"]}, "run_times": ["structure search with the learned potential PET-MAD, 2 runs (227 to 230 atoms): 1,262 to 1,409 s each on 16 vCPUs (AMD EPYC).", "r²SCAN relaxation in our DFT code, 2 runs (227 to 230 atoms): 310 to 703 s each on 16 vCPUs (AMD EPYC, Intel Xeon).", "r²SCAN single point in our DFT code (227 atoms): 1,346 s on 60 vCPUs (AMD EPYC).", "r²SCAN single point in our DFT code (230 atoms): 221 s on 60 vCPUs (AMD EPYC)."]}